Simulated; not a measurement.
{"formula": "FeB4O7", "space_group": "P2_1/m", "property": "pair of antisites", "of": {"defect": "B and Fe on each other's sites", "charge": 0}, "method": {"name": "r²SCAN+U (U = 2.5 eV on Fe) supercell, relaxed in a fixed cell", "program": "dft", "known_error": "It wasn't checked against measurement; in our tests larger cells changed it by up to 0.52 eV, and may change it by more where the two atoms aren't neighbours or leave their sites."}, "notes": ["Only the neutral defect was calculated, though in a crystal with a gap a charged one may cost less.", "An element's sites are numbered in the order in which the structure lists them.", "The remaining notes are on the crystal's structure and ground state.", "In our tests on oxides, the gap in r²SCAN with a U missed measured ones by 0.5 eV on average, and was about as often too wide as too narrow.", "r²SCAN+U can choose the wrong magnetic order, or give one to a crystal that really has none.", "With a U, an order of the d orbitals can distort a crystal far more than it really does."], "values": {"energy_to_exchange_two_nearby_atoms_eV": null}, "structure": {"cell": {"a": 6.322, "b": 5.188, "c": 6.362, "beta": 117.66}, "sites": [["Fe", "2e", 0.2276, 0.25, 0.2258], ["B", "2e", 0.6847, 0.25, 0.9213], ["B", "2e", 0.9188, 0.25, 0.6817], ["B", "4f", 0.296, 0.5002, 0.7056], ["O", "2e", 0.1922, 0.25, 0.756], ["O", "2e", 0.7569, 0.25, 0.1924], ["O", "2e", 0.913, 0.25, 0.9104], ["O", "4f", 0.1913, 0.5228, 0.452], ["O", "4f", 0.4488, 0.5233, 0.1874]], "relaxed_in": "r²SCAN+U (U = 2.5 eV on Fe)", "starting_structure": "a calculated one from the Materials Project"}, "ground_state": {"method": "r²SCAN+U", "program": "dft", "energy_above_hull_meV_per_atom": 7, "magnetic_order": "antiferromagnetic"}, "notes_on_the_results": {"notes": ["Its energy isn't settled. It changes how the orbitals are filled over 5.0 Å away, so the supercell has left the crystal's state. In a supercell of 144 atoms that repeats every 10.9 Å, the calculation gave 4.01 eV for the exchange of B3–Fe (3.12 Å). The cell's net moment changed by 8.00 μB. A lone swap's energy in this crystal may be very different, so nothing here counts as a value. A learned potential (PET-OMat) gave DFT its first guess.", "The remaining notes are on the crystal's structure and ground state.", "The crystal's structure is within 0.1 Å of space group Cmcm.", "The crystal's relaxation began in space group Cmcm with 24 atoms in the primitive cell, and didn't keep that symmetry."]}, "run_times": {"this_property": ["Choice of a supercell: 2 s on 16 vCPUs (AMD EPYC).", "The learned potential PET-OMat, relaxations of a supercell with an antisite pair (144 atoms, 8 defect positions): 4.6 min on 16 vCPUs (AMD EPYC).", "r²SCAN+U relaxation in a fixed cell, 7 runs (144 atoms, 8 k-points, spin-polarised): from 5.8 min (6 steps) to 29 min (15 steps) on 16 vCPUs (Intel Xeon), summing to 1.8 h.", "r²SCAN+U single point, 9 runs (spin-polarised): from 30 s (48 atoms, 24 k-points) to 19 min (144 atoms, 3×3×3 k-mesh) on 16 vCPUs (Intel Xeon), summing to 62 min.", "Together these used 47 vCPU-hours.", "Its runs, timed or not, include those on the perfect crystal."]}}